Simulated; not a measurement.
{"formula": "Sc12MoC7", "space_group": "R-3", "property": "orbital make-up of the electronic states", "method": {"name": "r²SCAN, with Löwdin's projections of the states", "program": "our DFT code", "known_error": "In our tests on 61 crystals, our DFT code and VASP agreed within 0.05 eV on a centre and 1 point on a share nine times in ten, but another choice of orbitals often changes a share by 10 to 60% of itself, and typically moves a centre by 0.1 eV, or by 0.3 for an early metal's d and 0.7 for a metal's p."}, "notes": ["Our DFT code projects the states on free atoms' orbitals, made orthogonal by Löwdin's method, and our own script averages over energy, so counts and shares are approximate.", "A shell's centre is the mean energy of the middle 80% of its filled states, over all its element's atoms, and its marks are the means around their 10% and 90% points. Its count includes its share of the bonds, so a formally empty shell has one too.", "Energies are from the Fermi level, and states are counted down to −17 eV. A shell may have gaps between its marks, so its centre is a mean and needn't be a level. Weight in a distant band can pull a mark far out, and the centre too.", "Densities of states are of both spins, and are converged to about 5%, except beside narrow peaks and in dips. Those at the Fermi level are averaged over about 0.1 eV, so beside a steep edge they take in its tail.", "The rest of the states lies in shells that aren't named, such as most elements' outer s, or in no orbital, as between the atoms. Most metals' empty p shells aren't projected on, so their neighbours' counts and shares take in part of that weight.", "The d shell of Sc is wide enough to take in part of the neighbours' states, so its weight in the filled states and at the Fermi level can be too high."], "values": {"filled_shells": {"Sc 3d": {"electrons_per_atom": 1.8, "centre_eV": -1.79, "lower_mark_eV": null, "upper_mark_eV": -0.2}, "Mo 4d": {"electrons_per_atom": 4.8, "centre_eV": null, "lower_mark_eV": null, "upper_mark_eV": -0.6}, "C 2p": {"electrons_per_atom": 3.4, "centre_eV": -2.49, "lower_mark_eV": -4.0, "upper_mark_eV": -1.2}}, "states_at_the_fermi_level_per_eV_per_atom": 0.54, "mean_states_per_eV_per_atom_in_ranges_from_the_fermi_level": {"−1.5 to 0 eV": 0.54, "−0.3 to 0 eV": 0.71, "0 to 0.3 eV": 0.34, "0 to 1.5 eV": 0.55}, "shares_at_the_fermi_level_percent": {"Sc 3d": 68, "Mo 4d": 8, "C 2p": 8, "the rest": 16}, "states_at_the_fermi_level_per_eV_per_atom_of_its_element": {"Sc 3d": 0.61, "Mo 4d": 0.89, "C 2p": 0.12}}, "structure": {"cell": {"a": 11.832, "c": 8.038}, "sites": [["Sc", "18f", 0.0301, 0.4428, 0.6571], ["Sc", "18f", 0.0485, 0.8809, 0.3249], ["Mo", "3a", 0, 0, 0], ["C", "3b", 0, 0, 0.5], ["C", "18f", 0.0491, 0.8714, 0.8385]], "relaxed_in": "r²SCAN", "starting_structure": "a calculated one from the Alexandria database"}, "ground_state": {"method": "r²SCAN", "program": "our DFT code", "energy_above_hull_meV_per_atom": 38, "magnetic_order": "none"}, "notes_on_the_results": {"notes": ["Part of Mo 4d lies far down, among the s bands, which pull its lower mark down to −7.3 eV, and can pull its centre too, which comes out at −2.94 eV, so neither is given as a value.", "Part of Sc 3d lies far down, among the s bands, which pull its lower mark down to −6.4 eV, so that isn't given as a value.", "Within 1.5 eV of the Fermi level the density of states, per eV and atom and averaged over about 0.1 eV, is highest (0.94) at +1.40 eV. Within 1.5 eV of the Fermi level it is lowest (0.27) at +0.25 eV."]}, "run_times": {"this_property": ["Our DFT code, r²SCAN single point with density of states (20 atoms, 6×6×6 k-mesh, 11×11×11 k-mesh for the density of states): 55 s on 16 vCPUs (AMD EPYC)."]}}